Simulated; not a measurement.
{"formula": "Ti4CuZn3", "space_group": "P4/mmm", "property": "electric field gradients and quadrupole couplings", "method": {"name": "r²SCAN", "program": "dft", "known_error": "In our tests on 74 crystals, none a known magnet or with a U, 83 quadrupole couplings lay typically 10% from the measured ones, but small ones can be far off, and in four salts with nearly degenerate d orbitals Fe's Mössbauer splittings were mostly 1.6 to 3 times too large."}, "notes": ["The gradients are for atoms at rest. Vzz is the tensor's principal value of largest size. A coupling is the size of eQVzz/h, for the isotope's tabulated quadrupole moment Q (Stone, IAEA, INDC(NDS)-0833, 2021). A site's number counts its element's sites in the structure's order.", "The gradients are those of the magnetic state, whose order, uneven filling of the orbitals or slight distortion can give a site a gradient or an asymmetry that the structure's symmetry forbids. Where it makes a site's atoms differ, the largest is given. An NQR line leaves out the hyperfine field of that order, which would split it.", "The remaining notes are on the crystal's structure and ground state.", "r²SCAN can give a metal moments that are too large, or that the real one lacks, and can choose the wrong order."], "caution": "Some of these results are doubtful; see the notes after them.", "values": {"sites": {"Ti": {"Vzz_1e21_V_per_m2": 1.96, "asymmetry": 0.3, "isotope": "49Ti", "quadrupole_coupling_size_MHz": 11.7, "highest_NQR_line_MHz": 2.49}, "Cu": {"Vzz_1e21_V_per_m2": -3.39, "asymmetry": 0.0, "Vzz_axis": "along c", "isotope": "63Cu", "quadrupole_coupling_size_MHz": 18.0, "highest_NQR_line_MHz": 9.02}, "Zn1": {"Vzz_1e21_V_per_m2": -4.67, "asymmetry": 0.0, "isotope": "67Zn", "quadrupole_coupling_size_MHz": 13.8, "highest_NQR_line_MHz": 4.13}, "Zn2": {"Vzz_1e21_V_per_m2": -4.04, "asymmetry": 0.0, "isotope": "67Zn", "quadrupole_coupling_size_MHz": 11.9, "highest_NQR_line_MHz": 3.58}, "Zn3": {"Vzz_1e21_V_per_m2": -4.0, "asymmetry": 0.0, "isotope": "67Zn", "quadrupole_coupling_size_MHz": 11.8, "highest_NQR_line_MHz": 3.54}}}, "structure": {"cell": {"a": 3.967, "c": 7.665}, "sites": [["Ti", "4i", 0, 0.5, 0.2463], ["Cu", "1a", 0, 0, 0], ["Zn", "1b", 0, 0, 0.5], ["Zn", "1c", 0.5, 0.5, 0], ["Zn", "1d", 0.5, 0.5, 0.5]], "relaxed_in": "r²SCAN", "starting_structure": "a calculated one from the Alexandria database"}, "ground_state": {"method": "r²SCAN", "program": "dft", "energy_above_hull_meV_per_atom": 20, "magnetic_order": "antiferromagnetic", "kind_of_order_is_decided_in_this_method": false}, "notes_on_the_results": {"notes": ["By Löwdin's projections, Cu's d orbitals hold 9.67 electrons, and dxy + dx²−y² − (dxz + dyz)/2 − dz² is +0.02, with z along the axis of Vzz. These counts move charge from anions to cations, so they compare only between sites with like neighbours, and to about 0.03 electron. A positive imbalance makes Vzz more positive, but uneven p orbitals, which aren't counted, often outweigh it.", "At Ti, Zn1, Zn2 and Zn3, a coarser mesh of k-points may change the gradient by up to a quarter, or by 0.04 × 10²¹ V/m² where it is small.", "The remaining notes are on the crystal's structure and ground state.", "The crystal's relaxation moved far from the starting structure.", "The magnetic order is undecided, since the lowest states are too close to rank with confidence."]}, "run_times": {"this_property": ["r²SCAN single point with electric field gradients, 2 runs (8 atoms, spin-polarised): 45 s (1,536 k-points) and 71 s (3,150 k-points) on 16 vCPUs (AMD EPYC).", "r²SCAN single point (8 atoms, 810 k-points, spin-polarised): 2.0 min on 4 vCPUs (AMD EPYC).", "Together these used 39 vCPU-minutes."]}}